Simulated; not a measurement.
{"formula": "Nb2Co7", "space_group": "Fmmm", "property": "phonon spectrum", "method": {"name": "harmonic phonons by finite displacements in r²SCAN", "program": "13 for the dynamical matrices, with our own scripts for the force constants, their interpolation and the sums", "known_error": "In our tests on crystals that r²SCAN makes magnetic metals, the highest optical frequency at Γ, without any longitudinal shift, was typically 4% from the measured one and at worst 19% (12 crystals), but it gave a stable ferromagnet (hcp Co) a large imaginary mode in two programs. Those tests had phonopy's usual interpolation, and not this one, which hasn't been tested against measurement. It's least sure for the softest sound waves, which it can make too stiff or too soft, and so for the displacements, above all in layers, chains or molecules."}, "notes": ["The force constants are from frozen waves at 5 distinct wavevectors, on a superlattice that is at least 8 Å across.", "The electrons are smeared by 0.15 eV, which weakens any anomaly that comes from the Fermi surface.", "On a superlattice under 10 Å across the displacements may be off by 5% or more, since it has few of the long waves on which they rest.", "The sums over the modes are given whether or not the crystal survives to each temperature, and leave out anharmonicity, thermal expansion, the electrons' part and the spins' part.", "The k-points can move a metal's low modes far: in our tests a denser mesh raised one by half in one metal, and made a large imaginary one real in another.", "An instability that the Fermi surface causes between the calculated wavevectors could be missed, as could a weak one to a uniform strain.", "The Debye temperature is that of a Debye spectrum with the same mean frequency, and can lie far from the usual one, which rests on the sound waves.", "Wavevectors q are in the reciprocal axes of the conventional cell. After ≡ comes the shortest equivalent one.", "The remaining notes are on the crystal's structure and ground state.", "r²SCAN puts the magnetic metals Cr, Fe and Co too low in energy beside many of their compounds, so one that has been made can seem unstable, most of all where that element is among its competing phases.", "r²SCAN can give a metal moments that are too large, or that the real one lacks, and can choose the wrong order."], "values": {"has_imaginary_modes": false, "highest_frequency_cm-1": 383, "optical_frequencies_at_gamma_cm-1": [99, 121, 137, 141, 142, 148, 150, 153, 157, 158, 160, 183, 190, 201, 202, 211, 224, 253, 260, 263, 263, 264, 279, 383], "frequencies_at_zone_boundary_cm-1": {"q = (0, 0, 1)": [52, 61, 64, 93, 131, 138, 142, 144, 146, 148, 153, 159, 160, 161, 191, 193, 193, 195, 198, 216, 225, 263, 263, 266, 280, 296, 383], "q = (1, 0, 0) ≡ (0, 1, 1)": [70, 80, 109, 120, 124, 128, 132, 138, 147, 152, 155, 160, 161, 165, 194, 207, 209, 219, 225, 226, 228, 230, 254, 278, 286, 294, 362], "q = (0, 1, 0)": [76, 105, 110, 122, 124, 133, 140, 144, 144, 144, 147, 162, 165, 169, 190, 191, 213, 215, 216, 220, 224, 231, 252, 254, 289, 294, 362], "q = (1/2, 1/2, 1/2)": [83, 106, 112, 118, 123, 130, 139, 144, 146, 153, 155, 164, 168, 178, 180, 186, 214, 221, 225, 234, 236, 252, 256, 277, 290, 302, 343]}, "dispersion_cm-1": {"(ζ, 0, 0)": {"ζ = 0": [0, 0, 0, 99, 121, 137, 141, 142, 149, 150, 153, 157, 158, 160, 183, 190, 201, 202, 211, 224, 253, 260, 263, 263, 264, 279, 383], "ζ = 1/2*": [81, 95, 120, 131, 133, 137, 140, 142, 144, 144, 157, 157, 163, 173, 179, 188, 211, 212, 226, 237, 246, 255, 266, 276, 279, 303, 343], "ζ = 1": [70, 80, 109, 120, 124, 128, 132, 138, 147, 152, 155, 160, 161, 165, 194, 207, 209, 219, 225, 226, 228, 230, 254, 278, 286, 294, 362]}, "(0, ζ, 0)": {"ζ = 0": [0, 0, 0, 99, 121, 137, 141, 142, 149, 150, 153, 157, 158, 160, 183, 190, 201, 202, 211, 224, 253, 260, 263, 263, 264, 279, 383], "ζ = 1/2*": [52, 61, 106, 114, 115, 136, 139, 145, 146, 150, 152, 157, 159, 181, 185, 193, 195, 198, 213, 225, 230, 253, 257, 258, 281, 282, 375], "ζ = 1": [76, 105, 110, 122, 124, 133, 140, 144, 144, 144, 147, 162, 165, 169, 190, 191, 213, 215, 216, 220, 224, 231, 252, 254, 289, 294, 362]}, "(0, 0, ζ)": {"ζ = 0": [0, 0, 0, 99, 121, 137, 141, 142, 149, 150, 153, 157, 158, 160, 183, 190, 201, 202, 211, 224, 253, 260, 263, 263, 264, 279, 383], "ζ = 1/2*": [32, 34, 82, 86, 116, 131, 131, 141, 151, 154, 157, 157, 161, 163, 186, 192, 197, 201, 213, 218, 230, 261, 263, 263, 280, 285, 383], "ζ = 1": [52, 61, 64, 93, 131, 138, 142, 144, 146, 148, 153, 159, 160, 161, 191, 193, 193, 195, 198, 216, 225, 263, 263, 266, 280, 296, 383]}}, "density_of_states": {"bin_width_cm-1": 20, "percent_of_modes": [0, 0, 1, 2, 4, 6, 13, 15, 11, 9, 7, 9, 6, 5, 6, 1, 0, 1, 2, 0]}, "mean_frequency_cm-1": 187, "mean_frequency_by_element_cm-1": {"Nb": 150, "Co": 198}, "debye_temperature_of_the_mean_frequency_K": 360, "widest_gap_cm-1": 0, "zero_point_energy_meV_per_atom": 34.9, "vibrational_free_energy_meV_per_atom": {"50 K": 35, "100 K": 32, "200 K": 16, "298 K": -10, "600 K": -133, "1000 K": -356}, "vibrational_entropy_J_per_K_mol_atoms": {"50 K": 1.9, "100 K": 8.6, "200 K": 21.2, "298 K": 30.1, "600 K": 46.9, "1000 K": 59.5}, "isochoric_heat_capacity_J_per_K_mol_atoms": {"50 K": 5.2, "100 K": 14.3, "200 K": 21.2, "298 K": 23.1, "600 K": 24.5, "1000 K": 24.8}, "isochoric_specific_heat_at_298_K_J_per_g_K": 0.348, "mean_on_site_force_constant_N_per_m": {"Nb": 135, "Co": 153}, "rms_displacement_along_one_axis_at_298_K_Å": {"Nb": 0.073, "Co": 0.073}, "rms_displacement_along_one_axis_at_0_K_Å": {"Nb": 0.037, "Co": 0.041}, "rms_displacement_by_axis_at_298_K_Å": {"Nb": {"a": 0.073, "b": 0.074, "c": 0.071}, "Co": {"a": 0.076, "b": 0.068, "c": 0.075}}}, "structure": {"cell": {"a": 4.455, "b": 8.308, "c": 11.885}, "sites": [["Nb", "8i", 0, 0, 0.3665], ["Co", "4a", 0, 0, 0], ["Co", "8e", 0.25, 0.25, 0], ["Co", "16m", 0, 0.1625, 0.1764]], "relaxed_in": "r²SCAN", "starting_structure": "a calculated one from the Materials Cloud three-dimensional crystals database, as copied in the data set Massive Atomic Diversity"}, "ground_state": {"method": "r²SCAN", "program": "dft", "energy_above_hull_meV_per_atom": 11, "magnetic_order": "ferromagnetic"}, "notes_on_the_results": {"notes": ["For the interpolation, each force constant is shared among its pair's periodic images, with weights that fall as the seventh power of their distance, and the shares are then adjusted to meet Born and Huang's conditions of rotational invariance and zero stress. That leaves the modes at the superlattice's own wavevectors as they were calculated.", "The structure was relaxed with older ones.", "The zone's boundary is listed only where a wave doubles the cell. The softest mode there has 55% of its kinetic energy on Co and 45% on Nb, and moves the atoms mostly along b.", "The spectrum has no gap wider than 6 cm⁻¹.", "The forces are those of its calculated ferromagnetic order at 0 K.", "The dispersion's lines are in the reciprocal axes of the conventional cell, and run from Γ up to the wave that doubles the primitive cell. A point with * is interpolated, which is least sure for the lowest branches, and can make a real mode imaginary, or an imaginary one real. On a superlattice under 10 Å across, a low mode with * can be off by half or more, as one was in our test of HfVGe.", "The remaining notes are on the crystal's structure and ground state.", "The crystal's relaxation began in space group C2/m with 9 atoms in the primitive cell, and ended within 0.03 Å of the higher symmetry of space group Fmmm."]}, "run_times": {"this_property": ["r²SCAN single point, 42 runs (spin-polarised): from 41 s (9 atoms, 600 k-points) to 6.1 min (18 atoms, 300 k-points) on 16 vCPUs (Intel Xeon), summing to 2.1 h.", "r²SCAN single point, 2 runs (9 atoms, 600 k-points, spin-polarised): 74 to 93 s each on 8 vCPUs (AMD EPYC).", "phonopy, phonon spectrum and thermal properties from given force constants, 2 runs (9 atoms): 2 to 6 s each on 1 vCPU (Intel Xeon).", "phonopy, phonon density of states from given force constants (9 atoms): 2 s on 1 vCPU (Intel Xeon).", "phonopy, phonon dispersion from given force constants (9 atoms): 1 s on 1 vCPU (Intel Xeon).", "Together these used 34 vCPU-hours."]}}